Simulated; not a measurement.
{"formula": "Ba3FeSbO7", "space_group": "I4mm", "property": "vacancy", "of": {"defect": "Fe vacancy", "charge": 0}, "method": {"name": "r²SCAN+U (U = 2.5 eV on Fe) supercell, relaxed in a fixed cell", "program": "dft", "known_error": ""}, "notes": ["It is in an antiferromagnetic supercell of 96 atoms that repeats every 11.4 Å.", "With a U, the energy of elemental Fe has a shift that is fitted to measured formation enthalpies.", "In the compound the chemical potential of Fe is at most its element's, and wherever it is lower, the vacancy costs less by as much.", "Only the neutral defect was calculated, though in a crystal with a gap a charged one may cost less.", "The values leave out spin–orbit coupling.", "The remaining notes are on the crystal's structure and ground state.", "In our tests on oxides, the gap in r²SCAN with a U missed measured ones by 0.5 eV on average, and was about as often too wide as too narrow.", "r²SCAN+U can choose the wrong magnetic order, or give one to a crystal that really has none."], "values": {"formation_energy_with_its_atom_put_in_its_element_eV": 5.53, "element_as": "Fe's fitted energy", "change_of_net_moment_muB": 2.0}, "structure": {"cell": {"a": 4.035, "c": 22.275}, "sites": [["Ba", "2a", 0, 0, 0], ["Ba", "2a", 0, 0, 0.1688], ["Ba", "2a", 0, 0, 0.37], ["Fe", "2a", 0, 0, 0.574], ["Sb", "2a", 0, 0, 0.777], ["O", "2a", 0, 0, 0.486], ["O", "2a", 0, 0, 0.6914], ["O", "2a", 0, 0, 0.8661], ["O", "4b", 0, 0.5, 0.0839], ["O", "4b", 0, 0.5, 0.2811]], "relaxed_in": "r²SCAN+U (U = 2.5 eV on Fe)", "starting_structure": "a calculated one, made by putting other elements into a structure from the Materials Project or the Crystallography Open Database and relaxing it with the learned potential PET-OMat"}, "ground_state": {"method": "r²SCAN+U", "program": "dft", "energy_above_hull_meV_per_atom": 2, "magnetic_order": "antiferromagnetic"}, "notes_on_the_results": {"notes": ["Relaxing moves the nearest atoms: 5 O by 0.30 Å outwards on average.", "The crystal's gap in r²SCAN+U is 1.63 eV, and the vacancy leaves 3.0 empty states in it, about 0.7 eV above the valence band (from 0.5 to 1.0 eV in this cell).", "If Fe's charge in the crystal is +3, as was assumed, its vacancy leaves three holes. A U can hold them on single atoms, so relaxations were started with them on chosen atoms, and with none chosen. In the lowest, they go partly to 3 Fe at 4.0 Å from the empty site. The moment within those atoms' spheres is 3.2 μB, against 3.8 in the crystal. Of the three starts, two ended in that state. The start with none chosen ended with them partly on 2 Fe at 4.0 Å, 0.08 eV higher. No start put a lone hole on a single anion. Other placements may be lower.", "A learned potential (PET-OMat) gave DFT its first guess, and found no other low minimum by pushing the atoms around this vacancy. Four further starting structures for DFT had a new bond between two of the vacancy's anions, or one anion moved into the empty site. Those gave no clearly lower form. Also relaxed: the same site from a starting structure with bonded anions, 1.05 eV higher (its largest move is O's 2.00 Å, its shortest new contact is O–O at 1.45 Å and its highest filled level lies about 0.3 eV above the valence band); the same site from a starting structure with bonded anions, 1.34 eV higher (its largest move is O's 0.79 Å and its shortest new contact is O–O at 1.35 Å)."]}, "run_times": {"this_property": ["The learned potential PET-OMat, relaxations of a supercell with a vacancy (95 atoms, 1 defect position): 1.8 min on 16 vCPUs (AMD EPYC).", "r²SCAN+U relaxation in a fixed cell, 16 runs (4 k-points, spin-polarised): from 87 s (95 atoms, 12 steps) to 8.0 min (95 atoms, 22 steps) on 16 vCPUs, summing to 61 min.", "r²SCAN+U single point, 2 runs (24 atoms, spin-polarised): 28 s (16 k-points) and 63 s (48 k-points) on 4 vCPUs (Intel Xeon).", "r²SCAN+U single point (95 atoms, 12 k-points, spin-polarised): 2.6 min on 16 vCPUs (Intel Xeon).", "Together these used 17 vCPU-hours.", "Its runs, timed or not, include those on the perfect crystal, but not any shared ones behind its element's energy."]}}